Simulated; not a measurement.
{"material": "amorphous Si₃₁Ge₂₀Te₄₉", "family": "selector and phase-change alloys", "design": {"base": "Te", "second": "Ge", "second_percent": 20, "third": "Si", "third_percent": 31, "fourth": null, "fourth_percent": 0}, "nominal_atomic_percent": {"Ge": 20.0, "Si": 31.0, "Te": 49.0}, "method": "One cell of this glass, which learned potentials quenched from the melt and DFT then relaxed. One cell's values scatter about the glass's. The melts were cooled under a load, which was chosen to bring six trial glasses near their measured densities. So fast a quench leaves more disorder than a real glass has, and the composition may really crystallise or unmix. VASP then calculated the cells in r²SCAN+rVV10 at one k-point, without spin. A cell counts as relaxed if no force is over 0.15 eV/Å. A learned potential proposes how the ions follow a strain or a field, and directions in which it slides are pinned. That can leave one cell's modulus a fifth too high. The moduli are Voigt's averages, an upper bound. Neighbours are counted within 0.4 Å of the sum of their covalent radii but not across four-membered rings, and their means are over the atoms. The mean bond length averages each kind of bond's median. The formation energy is from the elements' crystals and molecules, whose runs had their own cutoff and k-meshes, with no correction. The electrons' responses are plain r²SCAN's. The spectrum is of independent electrons on a finer mesh, with the empty bands raised by HSE06's shift. Tauc's line is fitted where α is 100,000 to 400,000 per cm. The index is at 1550 nm, from that spectrum alone. The index leaves out the defects' absorption, below the Tauc gap or under 0.25 eV in r²SCAN. A nearly gapless cell's index can be a fifth from the others'.", "check_against_measurements": {"summary": "Against measurements on chalcogenide films and glasses, this method's mean error, and its root-mean-square error in a change, were: density 3% low and 4% (32 cases, and 1 with no value); Young's modulus 14% low and 20% (32 cases); index 7% high and 11% (18 cases); dielectric constant κ 4% high and 24% (8 cases, and 2 with no value); Tauc gap 22% low and 29% (27 cases). Over amorphous materials of all sorts, they were 1% high and 2% for 50 bond lengths, and 1% high and 13% for 53 coordination numbers. Between like materials the Tauc gap did no better than predicting no change. There were too few cases to judge dielectric constant κ. No formation energy or thermal conductivity was compared.", "properties": {"density": {"bar": "met", "least_change_taken_as_resolved": "10%"}, "Young's modulus": {"bar": "missed, with an error in a change of 20%, against a bar of 13% and 44% for predicting no change", "least_change_taken_as_resolved": "22%"}, "refractive index": {"bar": "missed, with an error in a change of 11%, against a bar of 3.5% and 22% for predicting no change", "least_change_taken_as_resolved": "13%"}, "mean bond length": {"bar": "missed, with an error in a change of 2.7% among films, against a bar of 2% and 22% for predicting no change", "least_change_taken_as_resolved": "4%"}, "mean coordination number": {"bar": "missed, with an error in a change of 13% (15% among films), against a bar of 10% and 69% for predicting no change", "least_change_taken_as_resolved": "17%"}}, "failed": {"Tauc gap, between like materials": "an error in a change of 29%, against a bar of 9% and 24% for predicting no change"}}, "doubts": ["Its gap in r²SCAN is under 0.25 eV on the spectrum's finer mesh, and defect levels often inflate such a cell's ε∞, which here is 11.4."], "atoms_in_the_cell": {"Ge": 20, "Si": 31, "Te": 49}, "density_g_per_cm3": 4.555, "youngs_modulus_gpa": 31.066, "mean_coordination": 2.98, "mean_bond_length_angstrom": 2.545, "formation_energy_ev_per_atom": 0.06, "static_dielectric_constant": 15.589, "refractive_index": 3.659, "tauc_gap_ev": 0.977, "bulk_modulus_gpa": 21.875, "shear_modulus_gpa": 12.295, "electronic_dielectric_constant": 11.354, "hse06_gap_between_levels_at_gamma_ev": 0.64, "failures": [], "structure_from_the_learned_potential": {"cubic_cell_side_angstrom": 14.61, "positions_angstrom": {"Ge": [[9.797, 5.324, 2.812], [1.664, 9.589, 4.004], [14.458, 12.19, 7.157], [4.202, 13.338, 4.259], [8.212, 11.186, 7.563], [9.961, 10.92, 3.99], [9.59, 9.568, 6.143], [8.668, 7.429, 13.912], [11.308, 10.252, 9.859], [14.574, 5.094, 11.644], [11.319, 12.722, 2.964], [1.408, 8.274, 1.726], [2.408, 6.107, 2.4], [2.922, 0.179, 13.932], [3.499, 4.379, 0.843], [10.685, 3.604, 4.457], [2.371, 5.175, 4.709], [1.11, 8.042, 12.664], [2.74, 1.993, 1.161], [13.842, 11.574, 12.926]], "Si": [[12.268, 13.503, 9.635], [14.137, 2.458, 3.096], [6.21, 8.428, 11.011], [5.8, 5.602, 3.306], [3.967, 14.401, 7.997], [8.197, 7.513, 5.78], [8.791, 10.193, 9.663], [0.489, 0.367, 3.45], [7.892, 6.598, 3.615], [4.607, 6.896, 8.004], [9.885, 14.06, 1.532], [10.77, 0.654, 9.708], [2.694, 2.937, 11.281], [9.081, 6.244, 9.178], [3.908, 1.011, 11.851], [13.083, 10.405, 0.312], [8.24, 13.638, 7.411], [6.475, 8.121, 7.256], [11.242, 7.007, 9.43], [8.249, 14.597, 3.085], [2.62, 6.625, 6.699], [10.116, 0.127, 6.32], [11.213, 4.097, 11.414], [10.034, 9.198, 2.307], [7.721, 8.129, 9.247], [3.216, 3.703, 9.129], [11.694, 14.541, 4.506], [13.368, 11.698, 2.262], [11.856, 1.935, 3.196], [0.557, 13.155, 1.947], [6.425, 14.474, 14.403]], "Te": [[12.62, 4.838, 9.419], [6.23, 0.988, 2.039], [9.036, 5.34, 6.814], [2.778, 12.662, 6.567], [13.843, 7.993, 0.174], [1.403, 5.334, 8.518], [0.099, 13.726, 9.454], [6.064, 4.641, 1.011], [13.709, 10.299, 4.303], [6.101, 0.338, 6.719], [0.344, 13.85, 14.05], [7.655, 8.444, 1.83], [11.546, 12.432, 11.875], [2.56, 1.826, 7.546], [4.775, 3.968, 4.917], [11.48, 7.329, 3.196], [2.862, 1.113, 3.77], [13.982, 14.512, 5.701], [0.718, 10.352, 11.295], [3.003, 4.934, 12.881], [11.785, 8.557, 7.447], [0.069, 3.872, 5.138], [4.127, 13.55, 10.378], [8.526, 13.078, 14.237], [12.438, 4.957, 13.418], [7.681, 12.307, 4.057], [6.102, 1.828, 12.794], [11.398, 8.164, 11.61], [11.259, 1.4, 0.799], [1.296, 8.704, 6.738], [3.084, 8.702, 14.393], [11.051, 2.072, 7.675], [6.218, 6.856, 12.952], [11.47, 12.404, 7.513], [7.133, 10.758, 11.522], [9.296, 4.943, 0.267], [5.519, 4.658, 8.816], [2.629, 11.845, 2.472], [0.301, 3.026, 0.781], [8.464, 14.286, 9.878], [4.344, 7.673, 3.355], [10.6, 10.201, 0.03], [3.858, 8.342, 10.003], [5.788, 10.491, 6.836], [11.353, 1.654, 11.912], [0.274, 2.375, 11.297], [8.571, 1.909, 4.779], [8.765, 4.522, 10.988], [4.597, 12.782, 14.122]]}}, "structure_relaxed_by_dft": {"cubic_cell_side_angstrom": 14.622, "positions_angstrom": {"Ge": [[9.787, 5.34, 2.784], [1.665, 9.629, 4.146], [14.4, 12.106, 7.179], [4.182, 13.462, 4.243], [8.226, 11.166, 7.551], [9.986, 10.885, 4.018], [9.583, 9.542, 6.153], [8.617, 7.502, 13.883], [11.367, 10.254, 9.837], [14.581, 5.057, 11.647], [11.307, 12.722, 3.009], [1.398, 8.299, 1.841], [2.335, 6.034, 2.439], [2.921, 0.15, 13.959], [3.514, 4.408, 0.818], [10.636, 3.62, 4.441], [2.418, 5.098, 4.754], [1.161, 8.039, 12.757], [2.701, 2.028, 1.146], [13.909, 11.582, 12.919]], "Si": [[12.325, 13.561, 9.612], [14.113, 2.491, 3.164], [6.203, 8.464, 10.984], [5.825, 5.572, 3.312], [4.026, 14.42, 8.005], [8.2, 7.508, 5.767], [8.826, 10.232, 9.68], [0.468, 0.405, 3.462], [7.901, 6.596, 3.62], [4.632, 6.897, 7.975], [9.881, 14.039, 1.538], [10.794, 0.674, 9.683], [2.674, 2.924, 11.331], [9.084, 6.306, 9.216], [3.872, 0.997, 11.894], [13.118, 10.489, 0.33], [8.279, 13.622, 7.37], [6.501, 8.122, 7.248], [11.262, 7.037, 9.429], [8.205, 14.513, 3.064], [2.638, 6.536, 6.711], [10.062, 0.189, 6.243], [11.221, 4.15, 11.425], [10.097, 9.179, 2.315], [7.734, 8.179, 9.25], [3.28, 3.699, 9.217], [11.716, 14.541, 4.548], [13.384, 11.767, 2.275], [11.85, 1.926, 3.237], [0.518, 13.252, 1.921], [6.421, 14.448, 14.376]], "Te": [[12.62, 4.86, 9.391], [6.212, 0.934, 2.008], [9.042, 5.369, 6.852], [2.772, 12.768, 6.53], [13.869, 8.066, 0.192], [1.469, 5.336, 8.623], [0.152, 13.743, 9.385], [6.08, 4.659, 0.969], [13.694, 10.342, 4.311], [6.149, 0.413, 6.755], [0.308, 14.01, 14.011], [7.695, 8.475, 1.847], [11.63, 12.454, 11.853], [2.623, 1.839, 7.6], [4.905, 3.954, 4.992], [11.543, 7.277, 3.175], [2.819, 1.225, 3.759], [14.017, 14.492, 5.731], [0.768, 10.299, 11.32], [2.841, 4.964, 12.911], [11.807, 8.498, 7.351], [0.015, 3.933, 5.179], [4.146, 13.558, 10.381], [8.544, 13.063, 14.234], [12.471, 4.965, 13.435], [7.659, 12.221, 4.01], [6.099, 1.802, 12.799], [11.542, 8.139, 11.62], [11.403, 1.277, 0.823], [1.055, 8.438, 6.635], [3.085, 8.773, 14.539], [11.032, 2.094, 7.633], [6.148, 6.906, 12.926], [11.534, 12.358, 7.531], [7.11, 10.8, 11.5], [9.312, 5.009, 0.236], [5.561, 4.702, 8.865], [2.574, 11.95, 2.466], [0.24, 3.041, 0.837], [8.517, 14.244, 9.856], [4.317, 7.595, 3.393], [10.637, 10.172, 0.018], [3.857, 8.378, 9.938], [5.775, 10.489, 6.84], [11.337, 1.698, 11.896], [0.258, 2.334, 11.269], [8.543, 1.848, 4.74], [8.768, 4.576, 11.025], [4.587, 12.739, 14.121]]}}, "run_times": ["melt and quench on a learned NEP in LAMMPS, and an anneal on PET-MAD-S 1.6, 6 runs (100 atoms): 1,125 to 1,175 s each on 4 vCPUs (AMD EPYC).", "r²SCAN+rVV10 relaxation in VASP, 6 runs (100 atoms): 342 to 1,248 s each on 16 vCPUs (AMD EPYC, Intel Xeon).", "r²SCAN response to a field in VASP, 3 runs (100 atoms): 1,608 to 2,621 s each on 16 vCPUs (AMD EPYC, Intel Xeon).", "r²SCAN+rVV10 force constants in VASP, 3 runs (100 atoms): 417 to 682 s each on 16 vCPUs (AMD EPYC).", "r²SCAN+rVV10 elastic constants in VASP, 6 runs (100 atoms): 580 to 2,929 s each on 16 vCPUs (AMD EPYC, Intel Xeon).", "HSE06 levels in VASP, 4 runs (100 atoms): 132 to 759 s each on 16 vCPUs (AMD EPYC).", "r²SCAN optical spectrum in VASP, 4 runs (100 atoms): 408 to 900 s each on 16 vCPUs (AMD EPYC, Intel Xeon).", "r²SCAN response to a field in VASP, with no result: 6,924 s on 16 vCPUs (AMD EPYC)."]}